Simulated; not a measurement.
{"formula": "CmBr2Cl", "space_group": "Pm", "property": "band gap", "method": {"name": "HSE06, without phonons or spin–orbit coupling, but for the values that name the coupling", "program": "dft", "known_error": "We have no test on such magnets, and in our tests on four magnetic dioxides of actinides HSE06 missed the measured gap by 0.3 eV on average."}, "notes": ["Whether the gap is direct is judged in the zone of the magnetic cell, which is twice as large as the crystal's primitive cell and folds its bands.", "That is with the moments along c, and is only an estimate, since a magnet's band edges may be other states in the two methods.", "The remaining notes are on the crystal's structure and ground state.", "Nearly all the compounds of Cm from which the hull is built are copies of like elements' compounds, so a missing competing phase is likelier than usual.", "r²SCAN+rVV10 can choose the wrong magnetic order, or give one to a crystal that really has none."], "structure": {"cell": {"a": 7.605, "b": 4.245, "c": 7.787, "beta": 118.64}, "sites": [["Cm", "1a", 0, 0, 0], ["Cm", "1b", 0.338, 0.5, 0.6687], ["Br", "1a", 0.0417, 0, 0.6302], ["Br", "1a", 0.3875, 0, 0.4218], ["Br", "1a", 0.5721, 0, 0.9566], ["Br", "1b", 0.9665, 0.5, 0.2539], ["Cl", "1b", 0.2579, 0.5, 0.0193], ["Cl", "1b", 0.7582, 0.5, 0.7466]], "relaxed_in": "r²SCAN+rVV10", "starting_structure": "a guess, made by putting other elements into another crystal's structure, with its cell estimated from like compounds, by learned potentials and a fit to DFT's volumes"}, "values": {"band_gap_eV": 4.64, "gap_type": "direct", "least_direct_gap_eV": 4.64, "band_gap_with_spin_orbit_eV": 4.28}, "ground_state": {"method": "r²SCAN+rVV10", "program": "dft", "energy_above_hull_meV_per_atom": 10, "band_gap_eV": 3.24, "band_gap_with_spin_orbit_eV": 2.88, "magnetic_order": "antiferromagnetic"}, "notes_on_the_results": {"notes": ["The gap with spin–orbit coupling is HSE06's, less the 0.36 eV that the coupling takes from the gap in r²SCAN+rVV10 on this structure."]}, "run_times": {"this_property": ["HSE06 single point with band energies (16 atoms, 20 k-points, bands at 9 k-points, spin-polarised): 11 min on 16 vCPUs (Intel Xeon)."]}}